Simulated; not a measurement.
{"formula": "YWN3", "space_group": "R3c", "property": "infrared spectrum", "method": {"name": "r²SCAN, from the harmonic vibrations at Γ and the Born charges", "program": "dft", "known_error": "In our tests of r²SCAN on 200 measured infrared and Raman lines of 41 crystals, half of the frequencies were within 1.6% and nine in ten within 7%, soft ones worst, but no intensity was compared with a measurement."}, "notes": ["By symmetry, the optical modes are 4A1 + 9E, seen in both Raman and infrared spectra; and 5A2, seen in neither.", "Only a few kinds of bond are examined in naming a mode's motion, so it may also stretch others.", "The lines are at their harmonic, transverse frequencies. Stability away from Γ wasn't calculated. Intensities are areas, averaged over directions and for a mole of the formula as it's written. A relative one has the largest as 100, and is null where symmetry forbids the line. Brackets give the direction of the field that is absorbed. Only the main shares of the kinetic energy are given.", "The values leave out spin–orbit coupling.", "The remaining notes are on the crystal's structure and ground state.", "The gap in r²SCAN is typically 20 to 30% too narrow, by our tests.", "With spin–orbit coupling a gap in r²SCAN is usually too narrow, so it needn't be nearer the real one than the gap without."], "caution": "Some of these results are doubtful; see the notes after them.", "structure": {"cell": {"a": 5.544, "c": 13.78}, "sites": [["Y", "6a", 0, 0, 0], ["W", "6a", 0, 0, 0.2412], ["N", "18b", 0.0857, 0.3364, 0.3018]], "relaxed_in": "r²SCAN", "starting_structure": "a calculated one from the Materials Project"}, "values": {"infrared_active_lines": 13, "strongest_line_cm-1": 282, "its_intensity_km_per_mol": 5269, "total_intensity_km_per_mol": 15482, "highest_polar_longitudinal_frequency_cm-1": 851, "lines": [{"frequency_cm-1": 130, "symmetry": "E (⊥ c)", "relative_intensity": 24, "raman_active": true, "kinetic_energy": "Y 50%, N 37%"}, {"frequency_cm-1": 145, "symmetry": "A2", "relative_intensity": null, "raman_active": false, "kinetic_energy": "Y 92%"}, {"frequency_cm-1": 150, "symmetry": "A1 (∥ c)", "relative_intensity": 2, "raman_active": true, "kinetic_energy": "Y 71%, W 25%"}, {"frequency_cm-1": 176, "symmetry": "E (⊥ c)", "relative_intensity": 2, "raman_active": true, "kinetic_energy": "W 49%, Y 46%"}, {"frequency_cm-1": 182, "symmetry": "E (⊥ c)", "relative_intensity": 4, "raman_active": true, "kinetic_energy": "W 48%, Y 43%"}, {"frequency_cm-1": 238, "symmetry": "E (⊥ c)", "relative_intensity": 2, "raman_active": true, "kinetic_energy": "N 59%, Y 26%"}, {"frequency_cm-1": 243, "symmetry": "A2", "relative_intensity": null, "raman_active": false, "kinetic_energy": "W 92%"}, {"frequency_cm-1": 282, "symmetry": "E (⊥ c)", "relative_intensity": 100, "raman_active": true, "kinetic_energy": "N 89%"}, {"frequency_cm-1": 343, "symmetry": "A1 (∥ c)", "relative_intensity": 23, "raman_active": true, "kinetic_energy": "N 87%"}, {"frequency_cm-1": 370, "symmetry": "A1 (∥ c)", "relative_intensity": 6, "raman_active": true, "kinetic_energy": "N 97%"}, {"frequency_cm-1": 384, "symmetry": "E (⊥ c)", "relative_intensity": 37, "raman_active": true, "kinetic_energy": "N 96%"}, {"frequency_cm-1": 387, "symmetry": "A2", "relative_intensity": null, "raman_active": false, "kinetic_energy": "N 100%"}, {"frequency_cm-1": 522, "symmetry": "E (⊥ c)", "relative_intensity": 1, "raman_active": true, "kinetic_energy": "N 100%"}, {"frequency_cm-1": 527, "symmetry": "A2", "relative_intensity": null, "raman_active": false, "kinetic_energy": "N 100%"}, {"frequency_cm-1": 677, "symmetry": "E (⊥ c)", "relative_intensity": 65, "raman_active": true, "kinetic_energy": "N 99%", "motion": "stretches W–N"}, {"frequency_cm-1": 727, "symmetry": "E (⊥ c)", "relative_intensity": 5, "raman_active": true, "kinetic_energy": "N 93%", "motion": "stretches W–N"}, {"frequency_cm-1": 765, "symmetry": "A1 (∥ c)", "relative_intensity": 21, "raman_active": true, "kinetic_energy": "N 99%", "motion": "stretches W–N"}, {"frequency_cm-1": 984, "symmetry": "A2", "relative_intensity": null, "raman_active": false, "kinetic_energy": "N 100%", "motion": "stretches W–N"}]}, "ground_state": {"method": "r²SCAN", "program": "dft", "energy_above_hull_meV_per_atom": 46, "magnetic_order": "none"}, "notes_on_the_results": {"notes": ["The Born charges, as means over directions and each element's atoms, are 4.15 for Y, 8.29 for W and −4.15 for N. A line's dipole needn't follow from the mean Born charges, since their principal values run from 5.58 to 9.64 for W and from −7.20 to −2.40 for N.", "The stiffness against its softest strain is too small, or too uncertain, to tell whether the structure is mechanically stable.", "The remaining notes are on the crystal's structure and ground state.", "The crystal lies 46 meV per atom above another structure of this formula, one from our own calculations in space group Pnma."]}, "run_times": {"this_property": ["r²SCAN DFPT Γ-point phonons, permittivity and Born charges with their ground state (10 atoms, 5×5×5 k-mesh, further k-points of its own for the field's response): 46 s on 16 vCPUs (Intel Xeon)."]}}